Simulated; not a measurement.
{"formula": "EuPb", "space_group": "P4/mmm", "property": "orbital make-up of the electronic states", "method": {"name": "r²SCAN, with Löwdin's projections of the states", "program": "our DFT code", "known_error": "In our tests on 61 crystals, our DFT code and VASP agreed within 0.05 eV on a centre and 1 point on a share nine times in ten, but another choice of orbitals often changes a share by 10 to 60% of itself, and typically moves a centre by 0.1 eV, or by 0.3 for an early metal's d and 0.7 for a metal's p."}, "notes": ["Our DFT code projects the states on free atoms' orbitals, made orthogonal by Löwdin's method, and our own script averages over energy, so counts and shares are approximate.", "A shell's centre is the mean energy of the middle 80% of its filled states, over all its element's atoms, and its marks are the means around their 10% and 90% points. Its count includes its share of the bonds, so a formally empty shell has one too.", "Energies are from the Fermi level, and states are counted down to −12 eV, or −17 for Eu 5d, Pb 6s and Pb 6p. A shell may have gaps between its marks, so its centre is a mean and needn't be a level. Weight in a distant band can pull a mark far out, and the centre too.", "Densities of states are of both spins, and are converged to about 5%, except beside narrow peaks and in dips. Those at the Fermi level are averaged over about 0.1 eV, so beside a steep edge they take in its tail.", "The rest of the states lies in shells that aren't named, such as most elements' outer s, or in no orbital, as between the atoms. Most metals' empty p shells aren't projected on, so their neighbours' counts and shares take in part of that weight.", "The d shell of Eu is wide enough to take in part of the neighbours' states, so its weight in the filled states and at the Fermi level can be too high.", "These states are calculated without spin–orbit coupling, which would split Eu 4f and Pb 6p.", "The remaining notes are on the crystal's structure and ground state.", "r²SCAN puts Eu's filled 4f levels too high, which narrows the gap of a compound of divalent Eu or closes it, and its volume can be 5% too small.", "r²SCAN can choose the wrong magnetic order in a metal."], "values": {"filled_shells": {"Eu 5d": {"electrons_per_atom": 1.5, "centre_eV": -2.64, "lower_mark_eV": -8.6, "upper_mark_eV": -0.5}, "Eu 4f": {"electrons_per_atom": 6.9, "centre_eV": -0.52, "lower_mark_eV": -0.7, "upper_mark_eV": -0.4}, "Pb 6s": {"electrons_per_atom": 1.5, "centre_eV": -8.52, "lower_mark_eV": -9.5, "upper_mark_eV": -6.0}, "Pb 6p": {"electrons_per_atom": 2.6, "centre_eV": -1.82, "lower_mark_eV": -3.5, "upper_mark_eV": -0.6}}, "states_at_the_fermi_level_per_eV_per_atom": 0.42, "mean_states_per_eV_per_atom_in_ranges_from_the_fermi_level": {"−1.5 to 0 eV": 2.83, "−0.3 to 0 eV": 0.56, "0 to 0.3 eV": 0.53, "0 to 1.5 eV": 0.56}, "shares_at_the_fermi_level_percent": {"Pb 6p": 36, "Eu 5d": 35, "Eu 4f": 23, "Pb 6s": 3, "the rest": 3}, "states_at_the_fermi_level_per_eV_per_atom_of_its_element": {"Eu 5d": 0.3, "Eu 4f": 0.19, "Pb 6s": 0.027, "Pb 6p": 0.3}}, "structure": {"cell": {"a": 3.668, "c": 4.643}, "sites": [["Eu", "1a", 0, 0, 0], ["Pb", "1d", 0.5, 0.5, 0.5]], "relaxed_in": "r²SCAN", "starting_structure": "a measured one from the Crystallography Open Database"}, "ground_state": {"method": "r²SCAN", "program": "our DFT code", "energy_above_hull_meV_per_atom": 0, "magnetic_order": "antiferromagnetic"}, "notes_on_the_results": {"notes": ["Within 1.5 eV of the Fermi level the density of states, per eV and atom and averaged over about 0.1 eV, is highest (12.55) at −0.50 eV. It stays above half of that from −0.62 to −0.38 eV. Within 1.5 eV of the Fermi level it is lowest (0.31) at +1.20 eV.", "The remaining notes are on the crystal's structure and ground state.", "Spin–orbit coupling takes the ground state's density of states at the Fermi level from 0.42 to 0.52 per eV per atom."]}, "run_times": {"this_property": ["Our DFT code, r²SCAN single point with density of states (4 atoms, 400 k-points, 2,268-point k-mesh for the density of states, spin-polarised): 9 s on 16 vCPUs (AMD EPYC)."]}}